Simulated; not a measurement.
{"material": "amorphous Zr₅₂La₄₈ oxide", "family": "amorphous high-κ oxides", "design": {"base": "La", "second": "Zr", "second_percent": 52, "third": null, "third_percent": 0, "fourth": null, "fourth_percent": 0, "nitrogen": 0}, "nominal_atomic_percent": {"La": 17.39, "O": 63.77, "Zr": 18.84}, "method": "One cell of this glass, which learned potentials quenched from the melt and DFT then relaxed. One cell's values scatter about the glass's. Springs kept the hot anions from pairing. So fast a quench leaves more disorder than a real glass has, and the composition may really crystallise or unmix. VASP then calculated the cells in r²SCAN+rVV10 at one k-point, without spin. A cell counts as relaxed if no force is over 0.15 eV/Å. A learned potential proposes how the ions follow a strain or a field, and directions in which it slides are pinned. That can leave one cell's modulus a fifth too high. The moduli are Voigt's averages, an upper bound. Neighbours are counted within 1.32 times the cation's usual distance to its three nearest anions, and their means are over the cations. The mean bond length averages each kind of bond's median. The formation energy is from the elements' crystals and molecules, whose runs had their own cutoff and k-meshes, with no correction. The electrons' responses are plain r²SCAN's. The spectrum is of independent electrons on a finer mesh, with the empty bands raised by HSE06's shift. Tauc's line is fitted where α is 30,000 to 200,000 per cm, and no gap is given where it ends well below the cells' lowest transitions. The index is at 633 nm, from ε∞ in a finite field, with that spectrum's dispersion.", "check_against_measurements": {"summary": "Against measurements on dense films and bulk glasses of oxides and oxynitrides, this method's mean error, and its root-mean-square error in a change, were: density 1% low and 5% (45 cases); Young's modulus 18% low and 21% (29 cases); index 1% high and 3% (34 cases); dielectric constant κ 3% low and 37% (76 cases); Tauc gap 13% low and 23% (31 cases, and 1 with no value). Over amorphous materials of all sorts, they were 1% high and 2% for 50 bond lengths, and 1% high and 13% for 53 coordination numbers. No formation energy or thermal conductivity was compared.", "properties": {"density": {"bar": "met", "least_change_taken_as_resolved": "12%"}, "Young's modulus": {"bar": "missed, with an error in a change of 21% (23% among films), against a bar of 11% and 64% for predicting no change", "least_change_taken_as_resolved": "26%"}, "refractive index": {"bar": "missed, with an error in a change of 4.1% among films, against a bar of 3.5% and 19% for predicting no change", "least_change_taken_as_resolved": "7%"}, "dielectric constant κ": {"bar": "missed, with an error in a change of 37% (45% among films), against a bar of 15% and 90% for predicting no change", "least_change_taken_as_resolved": "57%"}, "Tauc gap": {"bar": "missed, with an error in a change of 23%, against a bar of 9% and 39% for predicting no change", "least_change_taken_as_resolved": "26%"}, "mean bond length": {"bar": "missed, with an error in a change of 2.7% among films, against a bar of 2% and 22% for predicting no change", "least_change_taken_as_resolved": "4%"}, "mean coordination number": {"bar": "missed, with an error in a change of 13% (15% among films), against a bar of 10% and 69% for predicting no change", "least_change_taken_as_resolved": "17%"}}}, "known_limit": "In the comparison with measurements, five of nine films with much La or Zr had a calculated κ of 1.6 to 1.8 times the measured one, though two of LaLuO₃ had a third too little. So a rise in κ that comes from adding either may not be real.", "atoms_in_the_cell": {"La": 18, "O": 65, "Zr": 19}, "density_g_per_cm3": 5.715, "youngs_modulus_gpa": 97.772, "mean_coordination": 6.432, "mean_bond_length_angstrom": 2.302, "formation_energy_ev_per_atom": -3.71, "static_dielectric_constant": 25.193, "refractive_index": 2.089, "tauc_gap_ev": 5.262, "bulk_modulus_gpa": 88.69, "shear_modulus_gpa": 37.14, "electronic_dielectric_constant": 4.227, "hse06_gap_between_levels_at_gamma_ev": 4.931, "failures": [], "structure_from_the_learned_potential": {"cubic_cell_side_angstrom": 11.552, "positions_angstrom": {"La": [[8.73, 4.857, 7.011], [8.031, 8.323, 9.38], [11.113, 7.774, 7.578], [2.098, 5.255, 7.905], [3.395, 4.406, 0.206], [0.397, 2.37, 6.996], [10.82, 5.084, 0.684], [9.406, 8.538, 1.264], [11.269, 10.638, 5.235], [2.216, 8.864, 2.036], [5.365, 2.907, 5.977], [6.615, 11.067, 10.954], [0.115, 5.69, 4.192], [5.727, 8.519, 2.079], [8.348, 0.644, 7.145], [4.27, 7.759, 9.87], [6.658, 2.606, 1.5], [9.481, 2.653, 4.066]], "O": [[10.55, 8.504, 9.791], [11.124, 0.571, 11.286], [6.245, 8.524, 6.656], [11.484, 1.11, 3.167], [6.0, 8.754, 11.172], [9.909, 6.533, 2.532], [2.911, 1.404, 3.473], [9.549, 4.956, 4.799], [1.464, 1.089, 8.835], [11.033, 4.517, 7.513], [3.926, 0.342, 7.994], [7.799, 1.526, 11.262], [8.775, 7.316, 7.439], [5.395, 2.652, 8.479], [1.936, 11.256, 1.422], [6.806, 10.693, 8.44], [7.105, 6.581, 1.768], [7.695, 2.74, 6.113], [5.379, 0.561, 1.065], [3.622, 9.751, 5.998], [10.224, 8.398, 5.375], [4.129, 10.257, 2.948], [4.324, 2.991, 1.689], [5.851, 4.262, 11.268], [1.588, 2.472, 1.051], [1.108, 6.625, 6.151], [7.404, 10.12, 1.59], [2.009, 3.575, 9.775], [0.751, 6.811, 0.535], [4.566, 7.519, 4.27], [1.53, 7.141, 9.16], [8.979, 6.856, 11.201], [11.048, 3.817, 2.585], [7.409, 6.511, 5.226], [4.8, 4.91, 4.76], [1.176, 9.243, 6.786], [0.947, 10.144, 9.488], [7.985, 3.917, 9.161], [3.888, 9.514, 8.522], [7.802, 8.553, 3.609], [10.971, 3.275, 10.683], [1.661, 0.25, 6.167], [9.996, 10.297, 7.735], [7.637, 4.058, 3.109], [9.997, 10.487, 2.822], [7.874, 1.193, 3.124], [5.141, 0.278, 5.603], [2.149, 4.595, 2.847], [9.734, 1.203, 8.989], [4.034, 5.306, 9.501], [3.289, 1.589, 10.88], [1.705, 9.826, 4.156], [2.069, 7.125, 3.738], [2.795, 8.679, 11.345], [6.628, 6.413, 9.762], [8.184, 10.531, 5.387], [3.661, 6.955, 6.872], [10.246, 1.2, 5.869], [8.599, 4.107, 0.36], [4.148, 6.441, 1.543], [0.03, 9.43, 0.922], [0.664, 3.404, 4.946], [8.854, 10.186, 10.701], [6.051, 5.057, 7.178], [2.974, 3.119, 7.152]], "Zr": [[8.239, 8.456, 5.645], [0.894, 8.252, 10.675], [3.524, 1.098, 1.368], [10.487, 10.744, 9.621], [2.176, 10.711, 7.917], [9.056, 2.669, 10.29], [8.199, 5.886, 3.459], [11.532, 11.415, 1.553], [5.426, 6.643, 5.945], [2.444, 8.107, 5.562], [8.107, 10.808, 3.331], [3.651, 5.818, 3.345], [1.263, 2.718, 3.16], [1.029, 2.022, 10.701], [5.242, 10.364, 7.171], [5.877, 4.516, 9.144], [3.468, 2.074, 8.824], [7.401, 5.687, 0.011], [3.36, 11.208, 4.548]]}}, "structure_relaxed_by_dft": {"cubic_cell_side_angstrom": 11.529, "positions_angstrom": {"La": [[8.685, 4.854, 7.003], [7.999, 8.305, 9.335], [11.105, 7.735, 7.566], [2.122, 5.239, 7.892], [3.35, 4.428, 0.245], [0.409, 2.365, 6.963], [10.798, 5.073, 0.681], [9.34, 8.515, 1.268], [11.228, 10.6, 5.223], [2.2, 8.838, 2.024], [5.326, 2.889, 5.954], [6.604, 11.04, 10.923], [0.103, 5.692, 4.205], [5.689, 8.521, 2.074], [8.336, 0.658, 7.127], [4.254, 7.736, 9.829], [6.653, 2.603, 1.479], [9.44, 2.656, 4.056]], "O": [[10.543, 8.473, 9.781], [11.099, 0.551, 11.257], [6.252, 8.502, 6.699], [11.46, 1.12, 3.142], [6.01, 8.708, 11.12], [9.902, 6.534, 2.538], [2.908, 1.416, 3.473], [9.509, 4.95, 4.793], [1.471, 1.072, 8.8], [10.988, 4.533, 7.486], [3.919, 0.358, 7.941], [7.801, 1.501, 11.235], [8.774, 7.282, 7.426], [5.396, 2.613, 8.492], [1.906, 11.259, 1.417], [6.798, 10.717, 8.431], [7.123, 6.629, 1.76], [7.669, 2.727, 6.089], [5.375, 0.548, 1.053], [3.601, 9.757, 6.019], [10.207, 8.338, 5.338], [4.096, 10.259, 2.929], [4.329, 2.978, 1.698], [5.829, 4.267, 11.263], [1.618, 2.522, 1.03], [1.142, 6.604, 6.142], [7.375, 10.081, 1.585], [1.998, 3.549, 9.743], [0.835, 6.732, 0.503], [4.515, 7.519, 4.305], [1.54, 7.125, 9.137], [8.986, 6.817, 11.175], [11.017, 3.809, 2.586], [7.38, 6.498, 5.24], [4.747, 4.904, 4.78], [1.169, 9.222, 6.767], [0.941, 10.114, 9.453], [7.963, 3.863, 9.115], [3.897, 9.532, 8.531], [7.756, 8.533, 3.624], [10.961, 3.255, 10.676], [1.662, 0.258, 6.134], [9.952, 10.235, 7.703], [7.595, 4.085, 3.079], [9.949, 10.467, 2.84], [7.864, 1.194, 3.1], [5.135, 0.293, 5.58], [2.154, 4.602, 2.774], [9.744, 1.194, 8.946], [4.022, 5.281, 9.49], [3.285, 1.549, 10.856], [1.704, 9.794, 4.154], [2.051, 7.111, 3.723], [2.789, 8.685, 11.312], [6.634, 6.383, 9.72], [8.166, 10.509, 5.387], [3.668, 6.986, 6.926], [10.239, 1.203, 5.847], [8.575, 4.097, 0.334], [4.151, 6.473, 1.546], [0.031, 9.372, 0.956], [0.721, 3.433, 4.934], [8.841, 10.14, 10.686], [6.018, 5.037, 7.178], [3.003, 3.119, 7.129]], "Zr": [[8.229, 8.438, 5.653], [0.898, 8.215, 10.658], [3.529, 1.093, 1.37], [10.465, 10.705, 9.587], [2.186, 10.686, 7.894], [9.054, 2.653, 10.267], [8.182, 5.901, 3.465], [11.477, 11.368, 1.557], [5.407, 6.63, 5.968], [2.453, 8.094, 5.55], [8.053, 10.787, 3.333], [3.637, 5.814, 3.34], [1.263, 2.729, 3.138], [1.038, 2.0, 10.682], [5.238, 10.366, 7.157], [5.868, 4.481, 9.142], [3.466, 2.067, 8.814], [7.376, 5.693, 0.015], [3.324, 11.205, 4.545]]}}, "run_times": ["melt and quench on the learned potential PET-MAD-S 1.6 (with VASP's single points, to correct its pressure), 6 runs (97 to 102 atoms): 7,126 to 13,156 s each on 4 vCPUs (AMD EPYC).", "r²SCAN+rVV10 relaxation in VASP, 6 runs (97 to 102 atoms): 467 to 2,736 s each on 16 vCPUs (AMD EPYC, Intel Xeon).", "r²SCAN response to a field in VASP, 4 runs (97 to 102 atoms): 2,170 to 4,504 s each on 16 vCPUs (AMD EPYC, Intel Xeon).", "r²SCAN+rVV10 force constants in VASP, 4 runs (97 to 102 atoms): 768 to 1,934 s each on 16 vCPUs (AMD EPYC, Intel Xeon).", "r²SCAN+rVV10 elastic constants in VASP, 6 runs (97 to 102 atoms): 959 to 1,894 s each on 16 vCPUs (AMD EPYC, Intel Xeon).", "HSE06 levels in VASP, 4 runs (97 to 102 atoms): 360 to 800 s each on 16 vCPUs (AMD EPYC, Intel Xeon).", "r²SCAN optical spectrum in VASP, 4 runs (97 to 102 atoms): 772 to 1,690 s each on 16 vCPUs (AMD EPYC, Intel Xeon)."]}